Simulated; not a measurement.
{"film": "Ni", "face": "Ni(111)", "precursor": "Ni(Me-amd)2", "co_reactants": ["AlH3(N(CH3)3)"], "abbreviations": {"HMe-amd": "N,N'-dimethylacetamidine, C4H10N2", "Me-amd": "N,N'-dimethylacetamidinate, C4H9N2"}, "about": "A calculated cycle of thermal atomic layer deposition (ALD), in growth on one face of the film itself, so it says nothing of nucleation on another material. Its values are calculated, and use a measurement only where they say so. The precursor and the process may never have been tried, and volatility wasn't calculated. * marks an adsorbed species, (g) a gas and (s) a solid. Formulas show which atoms are joined, and no multiple bonds.", "caveat": "In rev-vdW-DF2's tests of this slab with Cl, CO and an adatom, a finer k-mesh than the energies' moved an energy of adsorption by up to 0.01 eV (0.8%), a wider cell (where the site was the same) by 0.007 eV (0.4%), and more held layers by 0.01 eV (0.6%), where the percentages are of those energies' mean size. r²SCAN+rVV10 makes the clean slab a stronger magnet than rev-vdW-DF2 does (0.81 μB an atom against 0.65), and can stand apart on it: counted from CH₄ and H₂, it puts a C atom 0.48 eV higher, against at most 0.13 on the pure metals without spin.", "series": ["Thermal ALD on Ni(111) with AlH3(N(CH3)3), in which the metal's precursor changes", "Thermal ALD on Ni(111) from Ni(Me-amd)2, in which the co-reactant changes", "Thermal ALD from Ni(Me-amd)2 and AlH3(N(CH3)3), in which the film or its face changes"], "conditions": "Ni(Me-amd)2 at 10 Pa for 2 s, then AlH3(N(CH3)3) at 100 Pa for 10 s, each followed by 5 s in vacuum.", "method": {"slab": "The slab was cut from the crystal at rev-vdW-DF2's lattice (a = 3.497 Å), and is 6.1 Å thick, with its lowest 50% of atoms held. It's a magnet in rev-vdW-DF2, with up to 0.7 μB on an atom, and the learned potentials that proposed its structures take no spin.", "dft": "Plane-wave PAW DFT in our DFT code. Each adsorbed fragment and each step was calculated alone on a slab about 11 to 14 Å wide. Learned potentials proposed poses and paths, and rev-vdW-DF2 gave the structures and the adsorbates' harmonic vibrations. r²SCAN+rVV10, optB88-vdW and RPBE are single points on those. optB88-vdW is close kin to rev-vdW-DF2, so their agreement shows little. RPBE has no dispersion, and can leave a molecule unbound on those structures, which acts as a false barrier to its landing, so its kinetics means little for bulky precursors.", "network": "The steps were listed by rule: the loss of each ligand, the scissions of small fragments, chosen transfers of H and of ligands, and the ways to volatile products. A step outside that list may be faster. A metal complex or silane that any of our cycles doses is taken only in the pose in which it lands, even where a step makes it on the face. Some have a form that is lower by 0.2 to about 2 eV, so such a step can be far too slow. A larger ligand breaks down only by the one or two routes that a rough search with the learned potential PET-MAD found easiest, and takes H in one order. That choice matters: for one Ru precursor, adding other cycles' carbon fragments cut the growth 7 to 600 times, and the precursor's own deposition thousands of times. The co-reactant by itself runs on all this cycle's steps, which depend on the precursor's ligands, so its own deposit, and whether growth counts as self-limited, can differ greatly between cycles on one face.", "rates": "Harmonic transition-state theory, on the adsorbates' own modes less a saddle's lowest, with those under 50 cm⁻¹ raised to that, and ideal gases with their full entropy. There's no tunnelling, and equivalent paths count once. Diffusion and a molecule's landing in its adsorbed state are assumed to have no barrier. An atom joins or leaves a solid, with no barrier, as a bare adatom. On a flat face a lone one usually lies well above the solid, so the last ligand may leave more easily at a real step or island. A metal atom can also do so with one of the face's O, as at a kink, and in a further run with one halogen. Either can give etching, which may or may not be real. Where DFT's layers of a compound film's own elements, or of Al or Zn, gather into islands, atoms also pass straight between those and the solids, which can speed etching as well as growth, though a step's values are a lone adatom's. Other atoms first have to leave theirs.", "simulation": "Our own mean-field rate equations, with 15 sites a nm² and nothing fitted to measurements, ran from the clean face for up to 100 cycles. Residues can go on building up for thousands, so even a growth that isn't marked as still changing may later fall, or stop. By-products never return, one with a metal, Si or B but no C or H leaves no faster than its vapour pressure in that functional allows (where it isn't also a reactant, and the calculated solids and 100 Pa of O2 can make it up; RPBE's is often many powers of ten above the others', and can give false etching), and the face keeps its structure. In a cycle, residues stay on top and block the face, and a solid that their chemical potentials favour is only noted. The precursor was also run by itself, on the steps that all its cycles on this face share, and once more with its metal's carbides, nitrides, oxides and phosphides free to grow and one atomic layer of the film within reach. Any carbon of its own can also become graphite, with no barrier, in a third such run, and in no other. In those three its own O, and its N except on a nitride, are crowded as its other fragments are. No other solid has a surface of its own, so the model can miss the growth of an oxide that ends a real window. The cycles ended sooner only where they repeated exactly, or were very slow to integrate. Any others are marked as still changing if their deposit varied by over 5% plus 0.005 atoms a nm² in the last 30, unless they swing. A swing's mean can depend on the time steps. Bare foreign adatoms that are under 1e-20 a site name no solid, unless the face also holds islands of them, or bare carbon chains.", "crowding": "A fragment's binding weakens as in DFT's layers of it, or of one with the same two or more atoms other than H, and steeply beyond the densest, which a small cell can make too sharp for a large ligand. Any other, and NH3, is raised by the layer's spreading pressure times its van der Waals footprint, and if it's volatile by at most its binding. Any attraction in DFT's layers is left out, unless single atoms gather into islands. A gas with a calculated vapour pressure counts as volatile above 1e-4 Pa, a sharp switch that can itself start or stop the growth. Only this cycle's own layers lend their curves, so another cycle on this face may crowd the same fragment differently. A molecule that may lie on top of the layer takes almost no room, so one that evaporates slowly can pile up past a layer. A metal complex's saddle is raised as its reactants are, and any other by the mean of its two sides. There are no hydrogen bonds between unlike species, so NH3 and H2O are hindered too much. In 5678 of our rev-vdW-DF2 calculations of a fragment or a saddle in a layer of another, made after this rule was chosen, the mean rise was 0.52 eV, and 0.80 eV by this rule, whose mean error was 0.50 eV (77% of the rises' mean size). 40% of those layers were of O, CO, Cl or F, and 75% on pure metals. A full layer can jam, since a step's products need their whole size in it, which can give a false lack of growth. Growth can be very sensitive to those sizes: making one residue 7% smaller cut one cycle's a hundredfold, and giving fragments that differ only in H their own sizes, in place of one, moved some onsets by over 200 K, in several functionals alike. The model also assumes that H crowds only H, that bare metal atoms crowd only each other, that a co-reactant's own O, N, halogen, Si, B, Al or Zn species crowd only each other (but for O beside a halide or oxide precursor), and that all the rest crowd each other. In DFT's layers those groups do crowd each other. The assumption stands in for a real layer's defects and for reactions on top of it, so the groups' amounts can add up to more than a real face holds. One further run has a single group. Where a layer was calculated in two cells, and its lone fragment binds more strongly in the wider one than in the narrower, that gain is left out, as is any smaller repulsion. Once off its Al, the alane's amine is crowded with the precursor's residues, on its own layer's curve, but is raised by at most its binding."}, "checks_against_measurements": ["This model missed our pass mark against published processes (70% of each outcome right, and temperatures within 50 K, better than guessing their median and 75% in order). So did an earlier version, whose cases guided its changes. It ran at its own doses, on flat faces, and is fitted to no case, but wasn't built blind to any. Growth counted, self-limited or not, at any temperature that the paper tried, unless one foreign solid stayed favoured. The figures are rev-vdW-DF2's. Its new cases are too few for a pass. Of 6 processes that grew the metal, it grew it in 3, but all of those are just old cases with one more dose. In 6 that grew an oxide or a nitride, it grew no metal, but nothing else either. For 7 precursors, its temperatures of decomposition were a mean 219 K from the published ones (42% of the absolute temperature; +162 K with its sign), or 120 K (23%; +40 K) if their carbon can become graphite, against 85 K for guessing their median. Many of the published ones are only upper bounds, and one is disputed. On the old cases, which are no test of the changes, it grew the metal in 19 of the 24 that did (RPBE in 4, and rev-vdW-DF2 in 2 if every adsorbate crowds every other), and wrongly in 3 of the 11 that didn't. It was off by 78 K (16%; +58 K) in 18 lowest reported temperatures of growth, against 47 K for guessing, and by 267 K (50%; +255 K) in 8 of decomposition, or 126 K (24%; +37 K) with graphite, against 86 K. Temperatures outside 50 to 650 °C count as those ends, and without graphite 9 of the 15 precursors didn't decompose below 650 °C. Most of the processes that grew the metal burn the ligands of Ru, Rh or Ir, and none confirms the model's growth from a chloride, or of a silicide or an aluminide.", "The model also missed our pass mark on published processes for Co, Cu, Ni, Pt, W and four nitrides, with no silicide or aluminide among them. They were listed beforehand, but the model was then changed after runs on closely related cycles, and a few weren't calculated. In rev-vdW-DF2 it grew the metal in 13 of 15 that did (7 if every adsorbate crowds every other, and 4 in RPBE), though two of those were only a Cu precursor's own decomposition. The count stayed at 13 until more of nitrogen's steps were added, which made it 14, but that came after these results had been seen, so the gain is no test. It grew the metal in just 2 of 12 more that had been set aside as poorer tests. It grew a conducting nitride in 2 of 10 that did, and only from 450 °C. Of 28 that gave an oxide, another nitride or nothing, it wrongly grew the conductor in 11 (4 with that crowding), and nothing in 14. With O₂ or O₃ as the only co-reactant, all 12 processes of Co, Cu, Ni and W really gave oxides, but it gave the metal in 7. It was off by a mean 122 K (23% of the absolute temperature; +89 K with its sign) in 11 lowest reported temperatures of growth, most of all on the nitrides, against 79 K for guessing their median. In 11 temperatures of decomposition, many only bounds and none on Cu or Ni, it was off by 264 K (51%; +264 K), or 135 K (26%; +84 K) with graphite, against 66 K. Those figures count as 650 °C the 2 that didn't grow below that, and the 7 that didn't decompose (1 with graphite).", "Against the tabulated enthalpies of 26 whole reactions of 12 precursors (halides, carbonyls and RuO₄), for each molecule of precursor, the mean absolute error was 1.57 eV (47% of the mean size) in rev-vdW-DF2, 1.59 (47%) in r²SCAN+rVV10, 1.94 (57%) in optB88-vdW and 1.76 (52%) in RPBE. Every one was too far uphill in every method, so the methods' spread doesn't show this error. VASP repeated three of them in all but RPBE, and was a further 0.05 to 0.36 eV uphill (2% to 13% of the error). In rev-vdW-DF2, 93 differences between them of over 0.3 eV (5.1 on average) were 15% off, and 95% had the right sign. So rev-vdW-DF2 missed our pass mark (0.5 eV and 15%). For 3 that burn two precursors' ligands, the mean absolute error was 5.53 eV (8.9% of the mean size) in rev-vdW-DF2, 4.46 (7.1%) in r²SCAN+rVV10, 5.67 (9.1%) in optB88-vdW and 4.88 (7.8%) in RPBE. So rev-vdW-DF2 missed our pass mark (the same).", "Against 15 barriers of small molecules on Ru, Rh, Ir and NiAl, derived from measurements (three are those of functionals that match molecular beams, one of them RPBE), the mean absolute error was 0.41 eV (46% of the mean size) in rev-vdW-DF2, 0.50 (55%) in r²SCAN+rVV10, 0.35 (39%) in optB88-vdW and 0.16 (18%) in RPBE. On average rev-vdW-DF2 put the 7 from the gas 0.56 eV (77%) too low, the 5 splittings on the surface 0.29 eV (31%) too low and the 3 recombinations 0.28 eV (22%) too high. In rev-vdW-DF2, 29 differences between them of over 0.2 eV (0.87 on average) were 58% off, and 86% had the right sign. So rev-vdW-DF2 missed our pass mark (0.2 eV and 25%, with differences under 50% off and 85% right in sign). RPBE met it. Trends between faces are barely tested. No measured case had a halogen, a precursor or a large ligand, or was on Mo or a silicide.", "Against 9 binding energies of H, O and small molecules on Ru, Rh and Ir, derived from measurements, the mean absolute error was 0.33 eV (29% of the mean size) in rev-vdW-DF2, 0.49 (43%) in r²SCAN+rVV10, 0.33 (29%) in optB88-vdW and 0.29 (25%) in RPBE. In rev-vdW-DF2, all of them were too strong. RPBE's error is mostly that of NH₃ and two alkanes, which it binds too weakly or not at all. In rev-vdW-DF2, 7 differences between them of over 0.2 eV (0.61 on average) were 25% off, and 100% had the right sign. So rev-vdW-DF2 missed our pass mark (0.2 eV and 25%, with differences under 50% off and 85% right in sign). Trends between faces are barely tested. No measured case had a halogen, a precursor or a large ligand, or was on Mo or a compound."], "this_network": {"fragments": 84, "steps": {"with a saddle": 112, "with no saddle on their lowest proposed path": 3, "with an estimated top": 2, "dropped, since a fragment of theirs falls apart by itself": 1}, "layers": 14}, "how_steps_are_given": "Each functional's list is the reaction energy and the barrier (electronic, in eV), and log10 of the rate constant per second at 200, 300 and 400 °C. All are for the bare face, and count from reactants that lie apart, so crowding changes them. A rate is the constant times each reactant's coverage, and a landing's is for one site at its dose's pressure. The bonds and the prefactor are rev-vdW-DF2's, and the prefactor goes with the electronic barrier at 300 °C. The lists of fastest steps rank only scissions, chosen transfers and desorption, and not additions or most other reverse steps, which may be faster.", "cycle": {"simulation": "rev-vdW-DF2's at 325 °C", "outcome": "the cycles deposit an excess of the co-reactant's metal, off the film's composition, with solid AlN favoured; the co-reactant by itself, from the clean face, goes on depositing its own metal", "its last cycle's balance for each Ni atom, to two figures, without traces but with side reactions, which an endless supply of gas can make huge": "Ni(Me-amd)2(g) + 2.6e+07 AlH3(N(CH3)3)(g) → 2.6e+07 Al(s) + Ni(s) + 2.6e+07 N(CH3)3(g) + 97 C2H4(g) + 100 HCN(g) + 3.9e+07 H2(g) + 9.8 CH4(g)", "route": "One closed route along that cycle's net flows, for one unit of Ni. Others run beside it, so its net reaction needn't be the balance. This route uses up Al in the dose of Ni(Me-amd)2, unlike the simulated dose as a whole, which gains it. On balance this route takes up no AlH3(N(CH3)3).", "net": {"reaction": "Ni(Me-amd)2(g) → Ni(s) + 2 C2H4(g) + 4 HCN(g) + 3 H2(g)", "electronic energy, and free energy at 200, 300 and 400 °C with each gas at 1 bar, in eV": {"rev-vdW-DF2": [7.11, 0.54, -0.61, -1.75], "r²SCAN+rVV10": [7.88, 1.3, 0.16, -0.99], "optB88-vdW": [6.81, 0.23, -0.91, -2.06], "RPBE": [5.56, -1.02, -2.16, -3.3]}, "agreement": "The functionals disagree on the sign at 300 °C, where they differ by up to 2.32 eV, or 242% of its mean size.", "by_other_methods": {"about": "Enthalpy at 298 K, partly from measurement. The gases and the solid's free atoms are in each method, in Gaussians, with rev-vdW-DF2's vibrations. The atoms condense by their elements' measured enthalpies of sublimation (CRC Handbook, 2000), and a compound forms from its elements in rev-vdW-DF2. It has no spin–orbit coupling, whose lowering of a heavy atom would put deposition further downhill. No rate or simulation uses it. Against the tabulated enthalpies of 12 reductions of gaseous halides and oxides by H₂, the mean absolute error was 0.46 eV (20% of the mean size) in ωB97M-V, 0.55 (23%) in ωB97M(2) and 0.35 (15%) in CCSD(T). So ωB97M-V missed our pass mark (0.5 eV and 15%). On the 26 reactions by which the slabs' methods were checked, the mean absolute error was 0.72 eV (21% of the mean size) in ωB97M-V, 0.85 (25%) in ωB97M(2) and 0.32 (9.4%) in CCSD(T). On the 3 that burn ligands, the mean absolute error was 1.68 eV (2.7% of the mean size) in ωB97M-V, 1.68 (2.7%) in ωB97M(2) and 0.32 (2.1%) in CCSD(T) (on the 1 that gave a value). No scored case had Rh or Ir. The double hybrid ωB97M(2) can break down on Ni and Co complexes: it gives 4.0 eV for Ni(CO)4 → Ni + 4 CO, over twice CCSD(T)'s 1.9. No scored case had Co.", "enthalpy_at_25_°C_eV": {"CCSD(T)": 5.27, "ωB97M-V": 5.3, "ωB97M(2)": 5.93}}}, "doses": [{"dose": "Ni(Me-amd)2", "sum": "Al(s) + Ni(Me-amd)2(g) → Ni(s) + Al(Me-amd)* + CNC(CH3)NC* + 3 H2(g)", "steps": [{"step": "Ni(Me-amd)2(g) → Ni(Me-amd)2*", "rev-vdW-DF2": [-3.37, 0.0, 3.7, 3.7, 3.7], "r²SCAN+rVV10": [-3.81, 0.0, 3.7, 3.7, 3.7], "optB88-vdW": [-3.37, 0.0, 3.7, 3.7, 3.7], "RPBE": [0.29, 0.29, -11.0, -10.4, -9.9]}, {"step": "Ni(Me-amd)2* → Ni(CH3NC(CH3)NCH2)(Me-amd)* + H*", "rev-vdW-DF2": [-0.22, 0.6, 8.1, 9.0, 9.6], "r²SCAN+rVV10": [-0.15, 0.65, 7.5, 8.5, 9.2], "optB88-vdW": [-0.14, 0.7, 7.0, 8.1, 8.9], "RPBE": [-0.05, 0.75, 6.5, 7.7, 8.5], "bonds_at_the_saddle": "C–H 1.52 Å", "log10_prefactor": 14.3}, {"step": "Ni(CH3NC(CH3)NCH2)(Me-amd)* → Ni(Me-amd)* + CH3NC(CH3)NCH2*", "note": "Its top is the highest of several saddles.", "rev-vdW-DF2": [0.31, 0.99, 4.6, 6.4, 7.7], "r²SCAN+rVV10": [0.08, 0.76, 7.0, 8.5, 9.5], "optB88-vdW": [0.18, 0.97, 4.9, 6.7, 7.9], "RPBE": [-0.65, 0.55, 9.3, 10.3, 11.1], "bonds_at_the_saddle": "Ni–N 2.63 Å", "log10_prefactor": 15.2}, {"step": "Ni(Me-amd)* → Ni* + Me-amd*", "rev-vdW-DF2": [0.19, 0.41, 8.8, 9.5, 10.0], "r²SCAN+rVV10": [0.18, 0.51, 7.7, 8.6, 9.3], "optB88-vdW": [0.21, 0.4, 8.9, 9.6, 10.1], "RPBE": [0.19, 0.33, 9.6, 10.2, 10.6], "bonds_at_the_saddle": "Ni–N 3.47 Å", "log10_prefactor": 13.1}, {"step": "CH3NC(CH3)NCH2* → CH3NC(CH3)NCH* + H*", "rev-vdW-DF2": [-0.09, 0.57, 8.6, 9.4, 10.0], "r²SCAN+rVV10": [-0.03, 0.6, 8.2, 9.1, 9.8], "optB88-vdW": [0.01, 0.68, 7.4, 8.5, 9.2], "RPBE": [0.04, 0.68, 7.4, 8.5, 9.2], "bonds_at_the_saddle": "C–H 1.62 Å", "log10_prefactor": 14.4}, {"step": "CH3NC(CH3)NCH* → CH3NC(CH3)NC* + H*", "rev-vdW-DF2": [-0.38, 0.49, 9.2, 9.9, 10.4], "r²SCAN+rVV10": [-0.22, 0.64, 7.6, 8.6, 9.3], "optB88-vdW": [-0.38, 0.5, 9.0, 9.8, 10.3], "RPBE": [-0.53, 0.31, 11.1, 11.5, 11.7], "bonds_at_the_saddle": "C–H 1.45 Å", "log10_prefactor": 14.2}, {"step": "CH3NC(CH3)NC* → CH2NC(CH3)NC* + H*", "rev-vdW-DF2": [0.06, 0.78, 5.8, 6.9, 7.8], "r²SCAN+rVV10": [0.16, 0.83, 5.2, 6.5, 7.4], "optB88-vdW": [0.13, 0.89, 4.6, 6.0, 6.9], "RPBE": [0.33, 1.03, 3.2, 4.8, 5.9], "bonds_at_the_saddle": "C–H 1.54 Å", "log10_prefactor": 13.8}, {"step": "CH2NC(CH3)NC* → CHNC(CH3)NC* + H*", "rev-vdW-DF2": [-0.18, 0.5, 9.0, 9.7, 10.2], "r²SCAN+rVV10": [-0.24, 0.44, 9.7, 10.3, 10.7], "optB88-vdW": [-0.07, 0.62, 7.7, 8.7, 9.4], "RPBE": [-0.06, 0.67, 7.2, 8.3, 9.0], "bonds_at_the_saddle": "C–H 1.64 Å", "log10_prefactor": 14.1}, {"step": "CHNC(CH3)NC* → CNC(CH3)NC* + H*", "rev-vdW-DF2": [-0.72, 0.18, 13.0, 13.1, 13.1], "r²SCAN+rVV10": [-0.7, 0.17, 13.0, 13.1, 13.1], "optB88-vdW": [-0.7, 0.22, 12.5, 12.8, 12.9], "RPBE": [-0.85, 0.03, 13.0, 13.1, 13.1], "bonds_at_the_saddle": "C–H 1.44 Å", "log10_prefactor": 14.6}, {"step": "Al(s) → Al*", "reaction_energy_eV": {"rev-vdW-DF2": -0.64, "r²SCAN+rVV10": -0.38, "optB88-vdW": -0.73, "RPBE": -0.31}}, {"step": "Al* + Me-amd* → Al(Me-amd)*", "note": "Its top is the highest of several saddles.", "rev-vdW-DF2": [-0.83, 0.17, 10.7, 11.0, 11.3], "r²SCAN+rVV10": [-0.67, 0.29, 9.4, 10.0, 10.4], "optB88-vdW": [-0.87, 0.14, 11.0, 11.3, 11.5], "RPBE": [-1.75, 0.12, 11.3, 11.5, 11.7], "bonds_at_the_saddle": "Al–N 2.83 Å", "log10_prefactor": 12.6}, {"step": "2 H* → H2*, with no saddle by assumption", "times": "3", "note": "Many starts of H2* fell apart as they relaxed on the learned potential PET-MAD, so the simulation lets it split and rejoin with no saddle, beside any path that has one. DFT didn't test that.", "reaction_energy_eV": {"rev-vdW-DF2": 0.82, "r²SCAN+rVV10": 0.85, "optB88-vdW": 0.79, "RPBE": 0.76}}, {"step": "H2* → H2(g)", "times": "3", "rev-vdW-DF2": [0.26, 0.26, 11.8, 12.2, 12.4], "r²SCAN+rVV10": [0.35, 0.35, 10.9, 11.4, 11.7], "optB88-vdW": [0.2, 0.2, 12.5, 12.7, 12.9], "RPBE": [0.0, 0.0, 13.0, 13.1, 13.1], "log10_prefactor": 14.4}, {"step": "Ni* → Ni(s)", "reaction_energy_eV": {"rev-vdW-DF2": -1.17, "r²SCAN+rVV10": -1.26, "optB88-vdW": -1.11, "RPBE": -1.05}}]}, {"dose": "AlH3(N(CH3)3)", "sum": "Al(Me-amd)* + CNC(CH3)NC* → Al(s) + 2 C2H4(g) + 4 HCN(g)", "steps": [{"step": "Al(Me-amd)* → Al* + Me-amd*", "note": "Its top is the highest of several saddles.", "rev-vdW-DF2": [0.83, 1.0, 0.2, 2.0, 3.2], "r²SCAN+rVV10": [0.67, 0.96, 0.6, 2.3, 3.6], "optB88-vdW": [0.87, 1.01, 0.0, 1.9, 3.1], "RPBE": [1.75, 1.87, -9.1, -5.7, -3.3], "bonds_at_the_saddle": "Al–N 2.83 Å", "log10_prefactor": 10.8}, {"step": "Me-amd* → CH3NC(CH3)NCH2* + H*", "rev-vdW-DF2": [-0.19, 0.55, 8.7, 9.5, 10.1], "r²SCAN+rVV10": [-0.1, 0.64, 7.8, 8.7, 9.4], "optB88-vdW": [-0.12, 0.65, 7.6, 8.6, 9.3], "RPBE": [-0.04, 0.69, 7.3, 8.3, 9.1], "bonds_at_the_saddle": "C–H 1.52 Å", "log10_prefactor": 14.4}, {"step": "CH3NC(CH3)NCH2* → CH3NC(CH3)NCH* + H*", "values": "as above"}, {"step": "CH3NC(CH3)NCH* → CH3NC(CH3)NC* + H*", "values": "as above"}, {"step": "CH3NC(CH3)NC* → CH2NC(CH3)NC* + H*", "values": "as above"}, {"step": "CH2NC(CH3)NC* → CHNC(CH3)NC* + H*", "values": "as above"}, {"step": "CHNC(CH3)NC* → CNC(CH3)NC* + H*", "values": "as above"}, {"step": "CNC(CH3)NC* → CNC(CH2)NC* + H*", "times": "2", "rev-vdW-DF2": [0.64, 1.73, -4.0, -1.2, 0.9], "r²SCAN+rVV10": [0.63, 1.79, -4.7, -1.7, 0.4], "optB88-vdW": [0.65, 1.74, -4.2, -1.3, 0.8], "RPBE": [0.76, 2.08, -7.8, -4.3, -1.8], "bonds_at_the_saddle": "C–H 1.83 Å", "log10_prefactor": 14.0}, {"step": "CNC(CH2)NC* → CH2CNC* + CN*", "times": "2", "rev-vdW-DF2": [0.76, 1.44, -1.5, 1.1, 2.8], "r²SCAN+rVV10": [0.4, 1.38, -0.8, 1.6, 3.3], "optB88-vdW": [0.84, 1.5, -2.1, 0.6, 2.4], "RPBE": [1.3, 1.95, -6.9, -3.4, -0.9], "bonds_at_the_saddle": "C–N 1.92 Å", "log10_prefactor": 13.8}, {"step": "CH2CNC* → CH2C* + CN*", "times": "2", "rev-vdW-DF2": [-0.59, 0.42, 9.3, 10.0, 10.6], "r²SCAN+rVV10": [-0.79, 0.41, 9.4, 10.2, 10.7], "optB88-vdW": [-0.61, 0.4, 9.5, 10.2, 10.7], "RPBE": [-0.59, 0.4, 9.5, 10.3, 10.8], "bonds_at_the_saddle": "N–C 1.84 Å", "log10_prefactor": 13.7}, {"step": "CH2C* + H* → CH2CH*", "times": "2", "rev-vdW-DF2": [0.34, 0.65, 6.4, 7.6, 8.5], "r²SCAN+rVV10": [0.26, 0.61, 6.8, 8.0, 8.8], "optB88-vdW": [0.33, 0.66, 6.2, 7.5, 8.4], "RPBE": [0.3, 0.65, 6.4, 7.6, 8.5], "bonds_at_the_saddle": "C–H 1.67 Å", "log10_prefactor": 13.3}, {"step": "CH2CH* + H* → C2H4*", "times": "2", "rev-vdW-DF2": [-0.02, 0.58, 7.2, 8.3, 9.1], "r²SCAN+rVV10": [-0.04, 0.58, 7.2, 8.4, 9.1], "optB88-vdW": [-0.08, 0.58, 7.1, 8.3, 9.1], "RPBE": [-0.13, 0.57, 7.3, 8.4, 9.2], "bonds_at_the_saddle": "C–H 1.75 Å", "log10_prefactor": 13.4}, {"step": "C2H4* → C2H4(g)", "times": "2", "rev-vdW-DF2": [1.1, 1.1, 5.0, 7.0, 8.3], "r²SCAN+rVV10": [1.29, 1.29, 3.0, 5.3, 6.9], "optB88-vdW": [1.01, 1.01, 5.9, 7.8, 9.0], "RPBE": [0.24, 0.24, 13.0, 13.1, 13.1], "log10_prefactor": 16.7}, {"step": "CN* + H* → HCN*", "times": "4", "rev-vdW-DF2": [-0.07, 1.0, 3.3, 5.2, 6.5], "r²SCAN+rVV10": [0.06, 1.1, 2.3, 4.3, 5.7], "optB88-vdW": [-0.07, 1.02, 3.1, 5.0, 6.3], "RPBE": [-0.09, 1.0, 3.3, 5.2, 6.5], "bonds_at_the_saddle": "C–H 1.66 Å", "log10_prefactor": 13.9}, {"step": "HCN* → HCN(g)", "times": "4", "rev-vdW-DF2": [1.7, 1.7, -0.9, 2.2, 4.3], "r²SCAN+rVV10": [1.92, 1.92, -3.2, 0.3, 2.7], "optB88-vdW": [1.55, 1.55, 0.7, 3.5, 5.4], "RPBE": [0.83, 0.83, 8.3, 9.8, 10.8], "log10_prefactor": 17.1}, {"step": "Al* → Al(s)", "reaction_energy_eV": {"rev-vdW-DF2": 0.64, "r²SCAN+rVV10": 0.38, "optB88-vdW": 0.73, "RPBE": 0.31}}]}]}, "competing_reactions": {"fastest_steps_of_each_reactant_and_ligand": {"Ni(Me-amd)2*": [{"step": "Ni(Me-amd)2* → Ni(CH3NC(CH3)NCH2)(Me-amd)* + H*", "values": "as above"}, {"step": "Ni(Me-amd)2* → Ni(Me-amd)* + Me-amd*", "rev-vdW-DF2": [0.27, 0.94, 5.5, 7.3, 8.5], "r²SCAN+rVV10": [0.03, 0.78, 7.2, 8.7, 9.7], "optB88-vdW": [0.16, 0.85, 6.5, 8.1, 9.2], "RPBE": [-0.67, 0.32, 12.1, 12.7, 13.1], "bonds_at_the_saddle": "Ni–N 2.97 Å", "log10_prefactor": 15.6}, {"step": "Ni(Me-amd)2* + H* → Ni(Me-amd)* + HMe-amd*", "note": "Its top is the highest of several saddles.", "rev-vdW-DF2": [0.55, 1.54, -0.5, 2.4, 4.4], "r²SCAN+rVV10": [0.49, 1.59, -1.0, 2.0, 4.0], "optB88-vdW": [0.45, 1.5, -0.1, 2.7, 4.7], "RPBE": [-0.2, 1.07, 4.5, 6.5, 7.9], "bonds_at_the_saddle": "Ni–N 1.96 Å, N–H 1.43 Å", "log10_prefactor": 15.9}, {"step": "Ni(Me-amd)2* → Ni(Me-amd)2(g)", "rev-vdW-DF2": [3.37, 3.37, -11.2, -5.0, -0.6], "r²SCAN+rVV10": [3.81, 3.81, -15.9, -8.9, -4.0], "optB88-vdW": [3.37, 3.37, -11.2, -5.0, -0.7], "RPBE": [-0.29, 0.0, 13.0, 13.1, 13.1], "log10_prefactor": 24.6}], "AlH3(N(CH3)3)*": [{"step": "AlH3(N(CH3)3)* → AlH2(N(CH3)3)* + H*", "rev-vdW-DF2": [-0.25, 0.01, 13.0, 13.1, 13.1], "r²SCAN+rVV10": [-0.17, 0.03, 12.9, 12.9, 13.0], "optB88-vdW": [-0.24, 0.02, 13.0, 13.1, 13.1], "RPBE": [-0.21, 0.02, 13.0, 13.0, 13.1], "bonds_at_the_saddle": "Al–H 2.01 Å", "log10_prefactor": 13.2}, {"step": "AlH3(N(CH3)3)* → AlH(N(CH3)3)* + 2 H*, with no saddle by assumption", "note": "Many starts of AlH3(N(CH3)3)* fell apart as they relaxed on the learned potential PET-MAD, so the simulation lets it split and rejoin with no saddle, beside any path that has one. DFT didn't test that.", "reaction_energy_eV": {"rev-vdW-DF2": -0.46, "r²SCAN+rVV10": -0.29, "optB88-vdW": -0.41, "RPBE": -0.42}}, {"step": "AlH3(N(CH3)3)* → AlH3* + N(CH3)3*", "note": "Its lowest proposed path only rose, with no saddle, so the barrier is a lower bound for that path.", "rev-vdW-DF2": [0.74, 1.55, -2.1, 0.6, 2.6], "r²SCAN+rVV10": [0.76, 1.75, -4.2, -1.1, 1.2], "optB88-vdW": [0.7, 1.57, -2.3, 0.5, 2.5], "RPBE": [1.15, 1.15, 1.0, 3.1, 4.6], "log10_prefactor": 14.3}, {"step": "AlH3(N(CH3)3)* → AlH3(N(CH3)3)(g)", "rev-vdW-DF2": [2.93, 2.93, -13.6, -8.3, -4.6], "r²SCAN+rVV10": [3.25, 3.25, -17.0, -11.1, -7.0], "optB88-vdW": [2.79, 2.79, -12.1, -7.1, -3.5], "RPBE": [1.76, 1.76, -1.1, 2.1, 4.2], "log10_prefactor": 17.5}], "Me-amd*": [{"step": "Me-amd* → CH3NC(CH3)NCH2* + H*", "values": "as above"}], "N(CH3)3*": [{"step": "N(CH3)3* → N(CH3)3(g)", "rev-vdW-DF2": [1.11, 1.11, 6.0, 7.8, 9.1], "r²SCAN+rVV10": [1.29, 1.29, 4.0, 6.2, 7.7], "optB88-vdW": [1.2, 1.2, 5.0, 7.0, 8.4], "RPBE": [0.0, 0.0, 13.0, 13.1, 13.1], "log10_prefactor": 17.6}, {"step": "N(CH3)3* → CH3N(CH2)CH3* + H*", "rev-vdW-DF2": [-0.05, 0.81, 5.7, 6.9, 7.8], "r²SCAN+rVV10": [-0.05, 0.85, 5.2, 6.5, 7.4], "optB88-vdW": [0.09, 0.92, 4.5, 5.9, 7.0], "RPBE": [0.26, 1.01, 3.5, 5.1, 6.3], "bonds_at_the_saddle": "C–H 1.51 Å", "log10_prefactor": 14.0}]}, "the_precursor_alone": {"about": "One dose and purge of the precursor on the clean face at 400 °C, in rev-vdW-DF2's simulation.", "gases_given_off_less_taken_up_per_nm2": {"H2(g)": 17, "HCN(g)": 9.5, "Ni(Me-amd)2(g)": -2.4, "C2H2(g)": 0.02}, "left_on_each_nm2": {"C2*": 4.7, "C*": 0.093}, "one_of_its_routes": "Ni(Me-amd)2(g) → Ni(s) + 4 HCN(g) + 7 H2(g) + 2 C2*", "steps": [{"step": "Ni(Me-amd)2(g) → Ni(Me-amd)2*", "values": "as above"}, {"step": "Ni(Me-amd)2* → Ni(CH3NC(CH3)NCH2)(Me-amd)* + H*", "values": "as above"}, {"step": "Ni(CH3NC(CH3)NCH2)(Me-amd)* → Ni(Me-amd)* + CH3NC(CH3)NCH2*", "values": "as above"}, {"step": "Ni(Me-amd)* → Ni* + Me-amd*", "values": "as above"}, {"step": "Me-amd* → CH3NC(CH3)NCH2* + H*", "values": "as above"}, {"step": "CH3NC(CH3)NCH2* → CH3NC(CH3)NCH* + H*", "times": "2", "values": "as above"}, {"step": "CH3NC(CH3)NCH* → CH3NC(CH3)NC* + H*", "times": "2", "values": "as above"}, {"step": "CH3NC(CH3)NC* → CH2NC(CH3)NC* + H*", "times": "2", "values": "as above"}, {"step": "CH2NC(CH3)NC* → CHNC(CH3)NC* + H*", "times": "2", "values": "as above"}, {"step": "CHNC(CH3)NC* → CNC(CH3)NC* + H*", "times": "2", "values": "as above"}, {"step": "CNC(CH3)NC* → CNC(CH2)NC* + H*", "times": "2", "values": "as above"}, {"step": "CNC(CH2)NC* → CH2CNC* + CN*", "times": "2", "values": "as above"}, {"step": "CH2CNC* → CH2C* + CN*", "times": "2", "values": "as above"}, {"step": "CH2C* → CHC* + H*", "times": "2", "rev-vdW-DF2": [-0.03, 0.84, 5.4, 6.7, 7.6], "r²SCAN+rVV10": [-0.11, 0.75, 6.3, 7.5, 8.3], "optB88-vdW": [0.08, 0.96, 4.1, 5.6, 6.7], "RPBE": [0.16, 1.01, 3.6, 5.2, 6.4], "bonds_at_the_saddle": "C–H 1.34 Å", "log10_prefactor": 14.1}, {"step": "CHC* → C2* + H*", "times": "2", "rev-vdW-DF2": [0.51, 1.3, 1.0, 3.1, 4.7], "r²SCAN+rVV10": [0.42, 1.28, 1.2, 3.3, 4.8], "optB88-vdW": [0.53, 1.35, 0.4, 2.6, 4.2], "RPBE": [0.57, 1.35, 0.4, 2.7, 4.3], "bonds_at_the_saddle": "C–H 1.46 Å", "log10_prefactor": 14.5}, {"step": "CN* + H* → HCN*", "times": "4", "values": "as above"}, {"step": "HCN* → HCN(g)", "times": "4", "values": "as above"}, {"step": "2 H* → H2*, with no saddle by assumption", "times": "7", "values": "as above"}, {"step": "H2* → H2(g)", "times": "7", "values": "as above"}, {"step": "Ni* → Ni(s)", "values": "as above"}]}, "by_thermodynamics": {"about": "Each reactant's most favourable overall reaction by itself or with the film, whatever its rate, among the calculated solids and this network's gases, by rev-vdW-DF2's free energy at 300 °C.", "Ni(Me-amd)2": {"reaction": "Ni(Me-amd)2(g) → Ni(s) + 7/2 C(s) + 2 N2(g) + 9/2 CH4(g)", "electronic energy, and free energy at 200, 300 and 400 °C with each gas at 1 bar, in eV": {"rev-vdW-DF2": [-3.62, -7.42, -8.11, -8.79], "r²SCAN+rVV10": [-3.66, -7.45, -8.15, -8.83], "optB88-vdW": [-3.75, -7.54, -8.24, -8.92], "RPBE": [-4.39, -8.19, -8.88, -9.56]}, "agreement": "The functionals agree on the sign at 300 °C, where they differ by up to 0.77 eV, or 9% of its mean size."}, "AlH3(N(CH3)3)": {"reaction": "AlH3(N(CH3)3)(g) → AlN(s) + 3 CH4(g)", "electronic energy, and free energy at 200, 300 and 400 °C with each gas at 1 bar, in eV": {"rev-vdW-DF2": [-4.87, -5.97, -6.21, -6.44], "r²SCAN+rVV10": [-5.29, -6.39, -6.63, -6.86], "optB88-vdW": [-4.94, -6.04, -6.27, -6.5], "RPBE": [-4.98, -6.09, -6.32, -6.55]}, "agreement": "The functionals agree on the sign at 300 °C, where they differ by up to 0.42 eV, or 7% of its mean size."}}, "decomposition_in_the_gas": {"method": "Single points in Gaussian bases in our DFT code, on PBE0-D3(BJ) structures, for the single steps that a search with the learned potential OrbMol-v2 found likeliest. Saddles have transition-state theory's rates, and bonds that break without one a ceiling, from rejoining at every collision. The rates are for 10 Pa of the vapour in 100 Pa of N2, and are forward ones alone, so less is lost where the products rejoin. Surfaces, chains and routes of several steps aren't counted, and can be far faster. Against 5 measured rates of silanes' and aluminium alkyls' eliminations at high pressure, the rates were off by a mean factor of 18.1 in ωB97M-V, 19.8 in PBE0-D3(BJ) and 86.0 in r²SCAN-D4. As free-energy barriers, in ωB97M-V, 8 differences between them of over 0.2 eV (0.68 on average) were 29% off, and 100% had the right sign. So ωB97M-V missed our pass mark (tenfold, with differences under 50% off and 85% right in sign). No transition metal's rate was checked, nor the slowing at low pressure. These rates aren't in the simulation.", "Ni(Me-amd)2": {"fastest_at_400_°C": "Ni(Me-amd)2 → NiH(Me-amd) + CH3NC(CH3)NCH2", "doubts": ["Some of these results are doubtful; see the notes after them."], "log10 of a ceiling on the calculated channels' forward rate per second at 200, 300 and 400 °C": {"ωB97M-V": [-7.4, -2.3, 1.3], "PBE0-D3(BJ)": [-8.8, -3.4, 0.4], "r²SCAN-D4": [-7.5, -3.5, -0.3], "ωB97M(2)": [-10.5, -4.7, -1.8], "CCSD(T)": [-9.3, -5.1, -1.8]}, "notes_on_the_results": {"doubts": ["The fastest channel, Ni(Me-amd)2 → NiH(Me-amd) + CH3NC(CH3)NCH2, needs a change of spin, so its real rate may be lower by many powers of ten.", "ωB97M-V's energy of Ni(Me-amd)2 → NiH(Me-amd) + CH3NC(CH3)NCH2 is 43 kJ/mol below CCSD(T)'s 326 (both electronic), so the main value is unsure.", "The energy of Ni(Me-amd)2 → NiH(Me-amd) + CH3NC(CH3)NCH2 by ωB97M(2) lies 43 kJ/mol outside the other functionals' 283 to 305 (all electronic). Either side may be wrong."]}}, "AlH3(N(CH3)3)": {"fastest_at_400_°C": "AlH3(N(CH3)3) → AlH3 + N(CH3)3", "log10 of a ceiling on the calculated channels' forward rate per second at 200, 300 and 400 °C": {"ωB97M-V": [2.3, 4.2, 5.3], "PBE0-D3(BJ)": [2.3, 4.2, 5.3], "r²SCAN-D4": [2.0, 4.1, 5.2], "ωB97M(2)": [2.2, 4.2, 5.3], "CCSD(T)": [2.1, 4.1, 5.3]}}}}, "simulated_growth": {"about": "Simulated every 25 °C. Growth is the metal's atoms a nm² in the last cycle, and counts from 0.15. It's unlimited, as in chemical vapour deposition, if it's over 30 or if a dose of the precursor by itself still deposits over a quarter as much after 200 to 1,900 s of it, on the shared steps, which lack any traps or routes that this cycle's add. That deposit may then still be changing, by tenfold or more. What one reactant deposits otherwise is named at about that share, and etching is a net loss of the metal. Such rates assume an endless supply of gas. Self-limited growth needn't be saturated, since the cycle may clear the residues that stop a reactant by itself. A window is where growth is self-limited, the metal's share of the deposit is within 9 at.% of the film's, the precursor doesn't go on depositing with its residues, and no foreign solid is named. One is named only if it's favoured at the end of every dose (in unlimited growth, of the precursor's), among the elements and the incomplete set of compounds, nearly all binary, that were calculated. The face also has to hold over one atom a nm² of each of its foreign elements, even if only in whole ligands, so a solid may be favoured within a window too. Of several, the one that gains most for each of its atoms is named, though another may be more stable. Where the cycles swing, and no solid passes that test in all of them, one that passes it in over half of them is named. All four functionals put every checked deposition from a halide, a carbonyl or RuO4 too far uphill, by about half of its enthalpy's mean size, so a lack of growth, or etching, may be false even where they agree.", "doubt": "The precursor's carbon has no sink in the model's main runs, so any that stays shuts the face, and limits the growth by assumption. A lack of deposition by the precursor alone, or a window's upper end, is therefore no sign that it's stable. In the other limit, if its carbon can also become graphite with no barrier, which may be too easy, the precursor alone first goes on depositing at 300 °C in rev-vdW-DF2. Only bare C atoms and chains become graphite, so any other fragments can jam the face, and delay that by over 100 K. At 350 °C in r²SCAN+rVV10; 350 °C in optB88-vdW the cycles don't settle, but swing, and their mean is given. Such swings need the model's uniform layer, and may not be real.", "rev-vdW-DF2": {"outcomes": {"50 °C": "the cycles deposit an excess of the co-reactant's metal, with solid AlN favoured; the co-reactant by itself, from the clean face, goes on depositing its own metal", "75 to 125 °C": "the cycles deposit an excess of the co-reactant's metal, with solid NiAl favoured; the co-reactant by itself, from the clean face, goes on depositing its own metal", "150 to 300 °C": "the cycles deposit an excess of the co-reactant's metal, with solid AlN favoured; the co-reactant by itself, from the clean face, goes on depositing its own metal", "325 to 400 °C": "the cycles deposit an excess of the co-reactant's metal, off the film's composition, with solid AlN favoured; the co-reactant by itself, from the clean face, goes on depositing its own metal", "425 to 475 °C": "the cycles deposit an excess of the co-reactant's metal, off the film's composition, with solid NiAl favoured; the co-reactant by itself, from the clean face, goes on depositing its own metal", "500 to 650 °C": "the cycles deposit an excess of the co-reactant's metal, off the film's composition, with solid C favoured; the co-reactant by itself, from the clean face, goes on depositing its own metal"}, "°C": [100, 150, 200, 250, 300, 350, 400], "Ni in a cycle": [0, 0, 0, 0, 0, 0.8, 0.95], "Al in a cycle": [430, 12000, 170000, 1400000, 8300000, 11000000, 11000000], "Ni from the precursor alone, with no sink for its carbon": [0, 0, 0, 0, 0, 0, 0], "Ni from the precursor alone, if its residues can form solids, and its carbon graphite, with no barrier": [0, 0, 0, 0.014, 0.46, 2.5, 13], "atoms from AlH3(N(CH3)3) alone, in one dose after a long exposure of the clean face": [430, 12000, 170000, 1400000, 8300000, 11000000, 11000000], "C left in broken ligands by its first dose": [12, 12, 12, 12, 11, 7.5, 9.5]}, "r²SCAN+rVV10": {"outcomes": {"50 °C": "no growth of Ni, with solid NiAl favoured; the co-reactant by itself, from the clean face, goes on depositing its own metal", "75 to 175 °C": "the cycles deposit an excess of the co-reactant's metal, with solid NiAl favoured; the co-reactant by itself, from the clean face, goes on depositing its own metal", "200 to 325 °C": "the cycles deposit an excess of the co-reactant's metal, with solid AlN favoured; the co-reactant by itself, from the clean face, goes on depositing its own metal", "350 to 500 °C": "the cycles deposit an excess of the co-reactant's metal, off the film's composition, with solid AlN favoured; the co-reactant by itself, from the clean face, goes on depositing its own metal", "525 to 550 °C": "the cycles deposit an excess of the co-reactant's metal, off the film's composition, with solid NiAl favoured; the co-reactant by itself, from the clean face, goes on depositing its own metal", "575 to 650 °C": "the cycles deposit an excess of the co-reactant's metal, with solid NiAl favoured; the co-reactant by itself, from the clean face, goes on depositing its own metal"}, "°C": [100, 150, 200, 250, 300, 350, 400], "Ni in a cycle": [0, 0, 0, 0, 0, 0.78, 2.3], "Al in a cycle": [38, 1500, 25000, 250000, 1700000, 8600000, 11000000], "Ni from the precursor alone, with no sink for its carbon": [0, 0, 0, 0, 0, 0, 0], "Ni from the precursor alone, if its residues can form solids, and its carbon graphite, with no barrier": [0, 0, 0, 0.0083, 0.18, 1.8, 8.4], "atoms from AlH3(N(CH3)3) alone, in one dose after a long exposure of the clean face": [38, 1500, 25000, 250000, 1700000, 8600000, 11000000], "still_changing_in_the_last_cycle": "300 °C", "where_the_layer_swings_from_cycle_to_cycle_so_that_the_last_ones'_mean_is_given": "350 °C", "C left in broken ligands by its first dose": [15, 15, 15, 14, 12, 9.0, 9.4], "at_50_°C_where_the_cycles_give_no_growth": {"left_on_each_nm2": {"Al*": 15, "H*": 14, "CNC(CH3)NC*": 3.8, "Al(N(CH3)3)*": 3.5}, "most_limiting_step": "The face is still slowly filling with C and N, of which the doses remove less than they bring."}}, "optB88-vdW": {"outcomes": {"50 to 150 °C": "the cycles deposit an excess of the co-reactant's metal, with solid NiAl favoured; the co-reactant by itself, from the clean face, goes on depositing its own metal", "175 to 350 °C": "the cycles deposit an excess of the co-reactant's metal, with solid AlN favoured; the co-reactant by itself, from the clean face, goes on depositing its own metal", "375 to 425 °C": "the cycles deposit an excess of the co-reactant's metal, off the film's composition, with solid AlN favoured; the co-reactant by itself, from the clean face, goes on depositing its own metal", "450 to 650 °C": "the cycles deposit an excess of the co-reactant's metal, off the film's composition, with solid C favoured; the co-reactant by itself, from the clean face, goes on depositing its own metal"}, "°C": [100, 150, 200, 250, 300, 350, 400], "Ni in a cycle": [0, 0, 0, 0, 0, 0.096, 2.1], "Al in a cycle": [2400, 56000, 650000, 4800000, 12000000, 11000000, 11000000], "Ni from the precursor alone, with no sink for its carbon": [0, 0, 0, 0, 0.017, 0, 0], "Ni from the precursor alone, if its residues can form solids, and its carbon graphite, with no barrier": [0, 0, 0, 0.0057, 0.35, 2.0, 8.5], "atoms from AlH3(N(CH3)3) alone, in one dose after a long exposure of the clean face": [2400, 56000, 650000, 4800000, 12000000, 11000000, 11000000], "where_the_layer_swings_from_cycle_to_cycle_so_that_the_last_ones'_mean_is_given": "350 °C", "C left in broken ligands by its first dose": [12, 12, 12, 12, 11, 7.1, 9.4]}, "RPBE": {"outcomes": {"50 to 200 °C": "the cycles deposit an excess of the co-reactant's metal, with solid NiAl favoured; the co-reactant by itself, from the clean face, goes on depositing its own metal", "225 °C": "the cycles deposit an excess of the co-reactant's metal, with solid AlN favoured; the co-reactant by itself, from the clean face, goes on depositing its own metal", "250 to 650 °C": "the cycles deposit an excess of the co-reactant's metal, with solid NiAl favoured; the co-reactant by itself, from the clean face, goes on depositing its own metal"}, "°C": [100, 150, 200, 250, 300, 350, 400], "Ni in a cycle": [0, 0, 0, 0, 0, 0, 0], "Al in a cycle": [94, 3200, 51000, 480000, 3100000, 11000000, 11000000], "Ni from the precursor alone, with no sink for its carbon": [0, 0, 0, 0, 0, 0, 0], "Ni from the precursor alone, if its residues can form solids, and its carbon graphite, with no barrier": [0, 0, 0, 0, 0, 0, 0], "atoms from AlH3(N(CH3)3) alone, in one dose after a long exposure of the clean face": [94, 3200, 51000, 480000, 3100000, 11000000, 11000000], "C left in broken ligands by its first dose": [0, 0, 0, 0, 0, 0, 0]}, "rev-vdW-DF2, if every adsorbate crowds every other": {"50 to 100 °C": "no growth of Ni, with solid NiAl favoured", "125 to 175 °C": "no growth of Ni, with solid C favoured", "200 to 225 °C": "no growth of Ni, with solid AlN favoured", "250 to 350 °C": "no growth of Ni, with solid C favoured", "375 to 650 °C": "no growth of Ni, with solid NiAl favoured"}}, "one_simulated_cycle": {"about": "Cycle 16 of rev-vdW-DF2's simulation at 325 °C, on each nm². Only the largest amounts are given.", "doses": [{"dose": "Ni(Me-amd)2", "gases_given_off_less_taken_up": {"H2(g)": 2.0, "Ni(Me-amd)2(g)": -0.43, "HCN(g)": 0.4, "C2H2(g)": 0.0051}, "left_after_its_purge": {"Al*": 15, "AlH*": 4.9, "C2*": 1.4, "CNC(CH3)NC*": 1.3, "CNC(CH2)NC*": 0.66, "Al(Me-amd)*": 0.37}}, {"dose": "AlH3(N(CH3)3)", "gases_given_off_less_taken_up": {"H2(g)": 17000000, "AlH3(N(CH3)3)(g)": -11000000, "N(CH3)3(g)": 11000000, "HCN(g)": 45, "C2H4(g)": 42, "CH4(g)": 4.3}, "left_after_its_purge": {"Al*": 15, "AlH*": 5.9, "C2*": 1.4, "CNC(CH3)NC*": 1.2, "CN*": 0.3, "CNC(CH2)NC*": 0.3}}]}, "simulated_window_up_to_400_°C": {"rev-vdW-DF2": "none", "r²SCAN+rVV10": "none", "optB88-vdW": "none", "RPBE": "none", "agreement": "No functional has one.", "rev-vdW-DF2, if every adsorbate crowds every other": "none"}}